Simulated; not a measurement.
{"formula": "RhSbS3", "space_group": "Pnma", "property": "point defect", "of": {"defect": "interstitial Sb"}, "method": {"name": "HSE06 supercell at one k-point, with the atoms held where r²SCAN left them after a search in PBEsol, and corrected for its size", "program": "VASP 6.6.1, with our DFT code for the band gap and the permittivities, and pydefect 0.10.1 for the correction"}, "notes": ["Charges from +5 to +1 were calculated, in a supercell of 60 atoms whose images lie 9.5 Å apart. There, at one mean-value k-point, away from Γ, VASP relaxed 19 defect structures with PBEsol, and then, with r²SCAN, the best at each charge that the defect held. A relaxation stops, often at its first step in the second functional, once it is predicted to gain under 4 meV more in the first or 8 meV in the second, and that gain is counted. One that runs out of steps may have up to 50 meV left. The size correction (after Kumagai and Oba) uses a static permittivity of 17 to 46 by axis.", "VASP then ran HSE06 on four of the defect's structures and on the perfect cell, with the atoms held. Those are the states that were stable in r²SCAN or might become so, and the hybrid hasn't tested any other charge. The valence-band top is the perfect cell's highest level, moved by r²SCAN's step from its k-point to the true top, and the gap of 1.2 eV is HSE06's by our DFT code. These values leave out spin–orbit coupling, which hardly changes the ground state's gap.", "Only its likeliest places were calculated, so a lower one may have been missed. Only the nearest neighbours are listed, so longer bonds may be left out."], "caution": "Some of these results are doubtful; see the notes after them.", "structure": {"cell": {"a": 8.754, "b": 3.666, "c": 12.498}, "sites": [["Rh", "4c", 0.1637, 0.25, 0.048], ["Sb", "4c", 0.0108, 0.25, 0.6697], ["S", "4c", 0.1745, 0.25, 0.4948], ["S", "4c", 0.2989, 0.25, 0.2109], ["S", "4c", 0.4952, 0.25, 0.6014]], "relaxed_in": "r²SCAN", "starting_structure": "a calculated one from the Alexandria database"}, "values": {"host_band_gap_eV": 1.24}, "ground_state": {"method": "r²SCAN", "program": "our DFT code", "energy_above_hull_meV_per_atom": 12, "magnetic_order": "none"}, "notes_on_the_results": {"notes": ["The study in r²SCAN has these doubts. No charge more negative than +1 was calculated. The defect may rearrange again to take more carriers, so which of those are stable isn't known. The hybrid ran only on its structures, so a level beside a charge of 0 isn't settled here either.", "As the Fermi level rises through the gap, the defect's charge seems to go from +3 to +1, then 0. (+3/+1) lies 0.89 eV above the valence-band top and 0.35 eV below the conduction-band bottom. It takes more than one electron at once (negative U), and there the charge +2 lies 0.11 eV higher. (+1/0) is shallow: no supercell had that charge, and a hydrogen-like model with a calculated band mass of 0.71 free-electron masses binds it by roughly 0.013 eV. No negative state was found to be stable in the gap.", "Counting from the valence-band top, the study from r²SCAN's energies, in the same gap, has (+3/+1) at 0.79 eV; (+1/0) shallow, about 0.013 eV from the conduction-band bottom by a hydrogen-like model. Not all of that study's levels are settled.", "At a charge of +3, it has 5 S at 2.49 to 2.74 Å, 1 Rh at 2.78 Å and 1 Sb at 2.92 Å. At a charge of +1, it has 4 S at 2.49 to 2.85 Å, 1 Rh at 2.54 Å and 1 Sb at 2.96 Å.", "This method can miss carriers that trap themselves on low-spin Co in its oxides, so it may miss one on Rh here, and a shallow level may in truth be deep. No run was made at a charge of 0, so a deeper state there isn't ruled out. No run was made at a negative charge, since the search stops where PBEsol shows no level of the defect's own for more electrons, so such a state isn't ruled out.", "The remaining notes are on the crystal's structure and ground state.", "Without spin–orbit coupling, a narrow gap in r²SCAN of a compound of Sb, Te, Hg or Tl can be too wide as well as too narrow."], "on_the_method": {"known_error": "This sort of defect wasn't checked systematically, but donors' levels deeper than 0.1 eV were 0.3 eV from measured ones on average, and anion vacancies' 0.5 eV."}}, "run_times": {"this_property": ["Our DFT code, r²SCAN single point (20 atoms, 30 k-points): 11 s on 4 vCPUs (Intel Xeon).", "Our DFT code, HSE06 single point with band energies (20 atoms, 48 k-points, bands at 6 k-points): 90 s on 32 vCPUs (AMD EPYC).", "Our DFT code, HSE06 single point (20 atoms, 48 k-points): 70 s on 32 vCPUs (AMD EPYC).", "Our DFT code, r²SCAN single point with band energies (20 atoms, 48 k-points, bands at 4 k-points): 37 s on 4 vCPUs (Intel Xeon).", "Our DFT code, r²SCAN DFPT Γ-point phonons, permittivity and Born charges with their ground state (20 atoms, 60 k-points, further k-points of its own for the field's response): 1.9 min on 16 vCPUs (AMD EPYC).", "pydefect, finite-size charge corrections, 29 runs: 2 to 3 s each on 4 vCPUs, summing to 59 s.", "Its runs, timed or not, include those on the perfect crystal, and the semilocal search for the defect's structures."]}}